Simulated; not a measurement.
{"series": "Capture at the levels of Fe_Y in bixbyite Y₂O₃", "what_changes": "the charge", "about": "These values are gathered from the members' own records, and the series may have further members that aren't given here. A pair of members is compared in the methods that have both. The methods disagree on it if two put it in opposite orders, each by more than any stated margin, and it's otherwise too close to tell if one is within that margin. Signs are counted likewise. A percentage is null where the mean size is within the margin. Agreement between methods doesn't show that they're right.", "quantities": [{"quantity": "the level above the valence band, in eV", "methods_and_checks": ["DFT, in supercells of 120 to 224 sites, with the screened hybrid HSE06, r²SCAN with 1/ε∞ of exact exchange (DD-r²SCAN), the middle-range hybrid HISS and plain r²SCAN. Each has its own band edges and its own curves, along the line between the two charges' minima. A small v is a vacancy. HSE06's levels passed their lab check, missing 55 measured ones, mostly in Si, Ge and GaN, by 0.13 eV on average (10% of the gap), while HISS's and r²SCAN's failed it. HSE06's differences within a host missed by 0.14 eV, nearly their own mean size, its only three in oxides were about 0.4 eV too shallow, and no gate oxide or silicon nitride was checked."], "members": [{"member": "(+2/+1)", "note": "It lies on site 1 of Y's 2 kinds (6 O at a mean 2.28 Å in the crystal). Its own record has further notes.", "HSE06": 0.59, "HISS": 0.76, "r²SCAN": 0.5}, {"member": "(+1/0)", "note": "It lies on site 1 of Y's 2 kinds (6 O at a mean 2.28 Å in the crystal).", "HSE06": 0.91, "DD-r²SCAN": 1.22, "HISS": 1.05, "r²SCAN": 0.81}, {"member": "(0/-1)", "note": "It lies on site 1 of Y's 2 kinds (6 O at a mean 2.28 Å in the crystal).", "HSE06": 3.29, "DD-r²SCAN": 4.13, "HISS": 3.58, "r²SCAN": 2.94}]}, {"quantity": "the mean of the two charges' relaxation energies, in eV", "methods_and_checks": ["DFT, in supercells of 120 to 224 sites, with the screened hybrid HSE06, r²SCAN with 1/ε∞ of exact exchange (DD-r²SCAN), the middle-range hybrid HISS and plain r²SCAN. Each has its own band edges and its own curves, along the line between the two charges' minima. A small v is a vacancy. These missed their lab check: 20 in HSE06, mostly in GaN, were too large by 0.17 eV on average (53% of their mean), as an offset and not a factor, though changes within a host were good to 28%."], "members": [{"member": "(+2/+1)", "note": "It lies on site 1 of Y's 2 kinds (6 O at a mean 2.28 Å in the crystal). Its own record has further notes. r²SCAN's rests on an extended curve.", "HSE06": 1.16, "DD-r²SCAN": 1.1, "HISS": 1.19}, {"member": "(+1/0)", "note": "It lies on site 1 of Y's 2 kinds (6 O at a mean 2.28 Å in the crystal). r²SCAN's rests on an extended curve.", "HSE06": 1.21, "HISS": 1.28, "r²SCAN": 1.18}, {"member": "(0/-1)", "note": "It lies on site 1 of Y's 2 kinds (6 O at a mean 2.28 Å in the crystal).", "HSE06": 1.23, "DD-r²SCAN": 1.32, "HISS": 1.35, "r²SCAN": 1.07}]}, {"quantity": "the classical barrier to capturing an electron, in eV, where the level is in the gap and the curves give one under 2.5", "methods_and_checks": ["DFT, in supercells of 120 to 224 sites, with the screened hybrid HSE06, r²SCAN with 1/ε∞ of exact exchange (DD-r²SCAN), the middle-range hybrid HISS and plain r²SCAN. Each has its own band edges and its own curves, along the line between the two charges' minima. A small v is a vacancy. These missed their lab check: half of 16 in HSE06 were 0.12 to 2.3 eV where the measured activation energy is under 0.09, so a high one doesn't show that the real capture is slow."], "members": [{"member": "(+2/+1)", "note": "It lies on site 1 of Y's 2 kinds (6 O at a mean 2.28 Å in the crystal). Its own record has further notes. HSE06's is over 2.5."}, {"member": "(+1/0)", "note": "It lies on site 1 of Y's 2 kinds (6 O at a mean 2.28 Å in the crystal)."}, {"member": "(0/-1)", "note": "It lies on site 1 of Y's 2 kinds (6 O at a mean 2.28 Å in the crystal)."}]}, {"quantity": "the classical barrier to capturing a hole, in eV, where the level is in the gap and the curves give one under 2.5", "methods_and_checks": ["DFT, in supercells of 120 to 224 sites, with the screened hybrid HSE06, r²SCAN with 1/ε∞ of exact exchange (DD-r²SCAN), the middle-range hybrid HISS and plain r²SCAN. Each has its own band edges and its own curves, along the line between the two charges' minima. A small v is a vacancy. These missed their lab check: half of 16 in HSE06 were 0.12 to 2.3 eV where the measured activation energy is under 0.09, so a high one doesn't show that the real capture is slow."], "members": [{"member": "(+2/+1)", "note": "It lies on site 1 of Y's 2 kinds (6 O at a mean 2.28 Å in the crystal). Its own record has further notes.", "HSE06": 0.06, "DD-r²SCAN": 0.0, "HISS": 0.02, "r²SCAN": 0.08}, {"member": "(+1/0)", "note": "It lies on site 1 of Y's 2 kinds (6 O at a mean 2.28 Å in the crystal). DD-r²SCAN's and r²SCAN's rest on an extended curve.", "HSE06": 0.01, "DD-r²SCAN": 0.02, "HISS": 0.0, "r²SCAN": 0.01}, {"member": "(0/-1)", "note": "It lies on site 1 of Y's 2 kinds (6 O at a mean 2.28 Å in the crystal)."}]}]}